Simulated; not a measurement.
{"formula": "C5H6N4OS", "space_group": "C2/c", "property": "refractive index and optical absorption", "method": {"name": "r²SCAN+rVV10 by independent particles, moved to HSE06's gap, without excitons, local fields, phonons or spin–orbit coupling", "program": "dft", "known_error": "In our tests on three crystals of molecules or rare-gas atoms the refractive index was 6 to 9% too high, partly because their relaxed cells are denser than the measured ones."}, "notes": ["Local fields, which are strong in a molecule or a molecular ion, would lower the index most along its bonds, and can halve the birefringence, though they hardly changed a carbonate's.", "The onsets rest on HSE06's gap, which is too narrow in such crystals, and leave out excitons, which lower a real edge and so take back much of that error, or reverse it. In our two tests, that gap lay 0.3 and 0.4 eV above the measured edge of absorption.", "Coordinates of k are in the reciprocal axes of the conventional cell.", "The remaining notes are on the crystal's structure and ground state.", "In a crystal of molecules, the gap in r²SCAN+rVV10 was typically 35 to 45% narrower than by G₀W₀ in our tests."], "structure": {"cell": {"a": 15.091, "b": 7.566, "c": 12.199, "beta": 102.13}, "sites": [["C", "8f", 0.1142, 0.1306, 0.0442], ["C", "8f", 0.1347, 0.1738, 0.8549], ["C", "8f", 0.1806, 0.383, 0.39], ["C", "8f", 0.1953, 0.0347, 0.0571], ["C", "8f", 0.2401, 0.0137, 0.9683], ["H", "8f", 0.0312, 0.2786, 0.9186], ["H", "8f", 0.0439, 0.467, 0.132], ["H", "8f", 0.1014, 0.3996, 0.5803], ["H", "8f", 0.1053, 0.2372, 0.7756], ["H", "8f", 0.1282, 0.3076, 0.3356], ["H", "8f", 0.2377, 0.0567, 0.7283], ["O", "8f", 0.0574, 0.4069, 0.6305], ["N", "8f", 0.0897, 0.2, 0.9379], ["N", "8f", 0.1827, 0.418, 0.4971], ["N", "8f", 0.2097, 0.0822, 0.8648], ["N", "8f", 0.2479, 0.0502, 0.6466], ["S", "8f", 0.051, 0.1601, 0.1408]], "relaxed_in": "r²SCAN+rVV10", "starting_structure": "a measured one from the Crystallography Open Database"}, "values": {"refractive_index_at_long_wavelengths": 1.91, "electronic_permittivity": 3.63, "refractive_index_at_589_nm": 2.0, "refractive_index_at_589_nm_by_polarisation": {"along b": 1.77, "at 50° from c": 1.88, "at 38° from a": 2.32}, "birefringence_at_long_wavelengths": 0.429, "birefringence_at_589_nm": 0.549, "abbe_number": 11, "onset_of_direct_absorption_at_1_per_μm_eV": 3.41, "onset_above_band_gap_eV": 0.1, "onset_of_direct_absorption_at_10_per_μm_eV": 3.56, "direct_absorption_at_589_nm_per_μm": 0, "efficiency_of_an_ideal_solar_cell_0.5_μm_thick_by_direct_absorption_percent": 1.6}, "ground_state": {"method": "r²SCAN+rVV10", "program": "dft", "energy_above_hull_meV_per_atom": 126, "magnetic_order": "none"}, "notes_on_the_results": {"notes": ["Every transition is moved up by 0.71 eV, which makes the least direct gap 3.40 eV, as in HSE06. The band gap in HSE06 is 3.32 eV, and without phonons nothing is absorbed between the two.", "The transition across r²SCAN+rVV10's least direct gap, at the zone-boundary point k = (1, 0, 0), is forbidden or nearly so: its Kane energy 2|p|²/m is under 0.01 eV. The first transition at that point whose mean Kane energy is 1 eV or more lies 0.45 eV higher.", "Some polarisation reaches 1 per μm at 3.40 eV, and at 3.66 eV all of them do, a spread of 0.26 eV. The first polarisation lies at 29° from a and the last at 49° from c, 83° apart.", "Up to 10 eV, the mean ε₂, smoothed by 0.1 eV, has peaks of 6.3 at 3.8 eV, 0.82 at 4.8 eV and 3.9 at 6.5 eV.", "The remaining notes are on the crystal's structure and ground state.", "Its volume ends 5% smaller than in the measured structure from which it began. The calculation leaves out thermal and zero-point expansion."]}, "run_times": {"this_property": ["HSE06 single point with band energies (68 atoms, 18 k-points, bands at 4 k-points): 85 s on 32 vCPUs (Intel Xeon).", "r²SCAN+rVV10 single point with independent-particle optics (68 atoms, 30 k-points, 281 bands, k·p interpolation between the k-points): 2.1 min on 16 vCPUs (Intel Xeon).", "r²SCAN+rVV10 single point with independent-particle optics (68 atoms, 30 k-points, 1 k-point for the optics, 95 empty bands): 54 s on 16 vCPUs (Intel Xeon).", "Together these used 94 vCPU-minutes."]}}